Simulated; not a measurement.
{"material": "amorphous SiO₂/largely crystalline HfO₂ with an oxide layer of 50% Nb and 50% Ti", "family": "dipole layers between amorphous silica and largely crystalline hafnia", "design": {"dopant": "Nb", "codopant": "Ti", "share": 50}, "added_cations_1e14_per_cm2": {"Nb": 3.63, "Ti": 3.63}, "method": "Learned potentials made this structure. NEP89 quenched the two films, and PET-MAD relaxed them, and then, with every mass set to 25 u, melted the middle of the stack at 5000 K, held it at 3200 K for 4.5 ps, cooled it to 1400 K in 9 ps and then to 100 K, and relaxed it. r²SCAN at 500 eV (PAW, Γ point, dipole correction) then relaxed it for up to 12 steps, towards 0.12 eV/Å. Atoms tagged 0 stayed where the potentials put them, and those tagged 2 moved as one body. The undoped stacks' and crystalline oxides' values were calculated beforehand in the DFT code, with the same PAW files. A threshold shift is the vacuum step of a blank, which is the same stack with a layer of HfO₂, less this stack's.", "check_against_measurements": "This method missed its check: for six elements, differences between mean shifts were 0.32 V off, where 0.25 was allowed and predicting no change gives 0.44. That supports a large change's direction, and not its size. The other quantities are unchecked. No measured shift was compared for Nb. Measured with Ti alone, in other stacks: about +0.25 V for 1 nm of its oxide (Maeng et al., Applied Physics Letters 96, 082905, 2010).", "limits": "There is no silicon channel, gate metal or fixed charge, and the layer was put at the interface by hand. The potentials have no explicit long-range electrostatics. PET-MAD's energies favour large dipoles more than r²SCAN's do, so it probably exaggerates differences between layers. The slab's free faces can set its gap. The melt's height is fixed by an assumed volume for each oxide, which the added thickness mostly repeats.", "note": "This is one small glass. Its step scatters from glass to glass by 0.6 to 1.2 V, depending on the layer, so only the mean of many is a prediction. A state's shares are as the DFT code divides it among the atoms, and another division would give other shares.", "zero_of_the_shifts": "The blank only adds HfO₂ to HfO₂, which should shift nothing, yet its vacuum step lies 0.26 ± 0.05 V from that of the stack with no layer, for an unknown cause. So the zero of these shifts is unsure by about that much, and those from the blank were mostly more negative than the measured ones. This layer's mean shift is negative from the blank and positive from the stack with no layer, so the calculation doesn't show which way it moves a threshold.", "threshold_shift_of_all_cells_V": {"mean": -0.101, "standard_error": 0.06, "cells": 127, "mean_from_the_stack_with_no_layer": 0.162}, "r2SCAN": {"vacuum_step_hafnia_less_silica_eV": -0.484, "slab_gap_eV": 2.941, "highest_filled_state_shares": {"Si": 0.0, "O": 0.95, "Hf": 0.05, "Nb": 0.0, "Ti": 0.0}, "lowest_empty_state_shares": {"Si": 0.01, "O": 0.29, "Hf": 0.02, "Nb": 0.44, "Ti": 0.23}, "threshold_shift_V": -0.934, "largest_force_left_eV_per_angstrom": 0.071, "dopants": {"Nb": {"effective_coordination_number": 5.03, "oxygen_bond_angstrom": 1.933, "share_of_its_oxygens_on_Si": 0.45, "share_of_its_oxygens_on_Hf": 0.35}, "Ti": {"effective_coordination_number": 4.51, "oxygen_bond_angstrom": 1.887, "share_of_its_oxygens_on_Si": 0.18, "share_of_its_oxygens_on_Hf": 0.53}}, "Si_O_Si_bridges": 38, "oxygens_on_one_Si": 20, "O_O_bonds": 0}, "structure_from_the_learned_potentials": {"cell_angstrom": [10.5, 10.5, 29.0], "elements": "Si O O Si Si Si Si O O Si Si O Si O O O O O O Si O O Si O O O O Si O Si O Si O O O O O O Si O O O Si O Si O Si Si O Si O Si Si O O Si O O O O O O O Si O Si O O O O O O O O O Hf Hf Hf O O O Hf O Hf O Hf O Hf Hf Hf O O O Hf O O Hf Hf O O Hf Hf O O O Hf O O Hf O O Hf O O O O O Hf Hf O O Hf O O Hf O O Hf Hf O O O O O O O O O O O Hf O O O O O Nb Nb O O O O Nb O O O O Ti O Ti O O O Ti Nb O O O O Ti", "tags": "00011000001101010111011001100101111101110100111110001101111001001010101012121222221222212211211211212121112211121121212211221222211121121121112211111111111111111111111111", "positions_angstrom": [[0.76, 0.581, 5.765], [4.452, 4.374, 7.931], [8.65, 3.185, 6.654], [4.782, 4.821, 11.757], [8.95, 3.346, 10.049], [4.683, 7.5, 6.465], [5.706, 1.906, 5.858], [0.191, 9.733, 6.472], [2.17, 0.05, 5.113], [8.631, 1.666, 6.065], [6.139, 7.15, 10.367], [4.826, 8.057, 10.095], [9.533, 9.768, 7.615], [2.312, 3.468, 15.276], [4.379, 6.017, 5.852], [0.722, 5.618, 11.615], [1.183, 1.844, 6.691], [2.084, 2.127, 11.535], [8.64, 4.348, 11.314], [6.748, 1.154, 10.376], [5.341, 3.475, 5.593], [5.9, 0.107, 9.366], [8.273, 3.721, 16.371], [3.704, 10.429, 7.368], [3.813, 7.754, 7.821], [1.842, 7.384, 19.003], [2.379, 9.217, 9.534], [9.352, 4.511, 7.258], [2.787, 3.875, 5.954], [4.627, 6.423, 14.248], [4.206, 8.718, 5.474], [7.342, 7.655, 13.073], [0.921, 8.145, 16.598], [4.569, 2.352, 15.719], [8.564, 6.573, 13.02], [7.636, 0.218, 11.342], [7.197, 1.58, 5.315], [0.326, 7.894, 10.453], [3.579, 3.46, 9.068], [6.737, 1.085, 13.702], [8.646, 0.603, 7.308], [3.952, 2.018, 13.388], [1.56, 3.396, 6.902], [2.054, 3.38, 8.447], [3.396, 7.934, 9.366], [3.821, 7.798, 14.743], [1.456, 7.01, 11.228], [1.406, 8.686, 18.037], [2.618, 6.702, 10.112], [7.62, 7.162, 7.613], [9.89, 1.242, 5.072], [4.726, 0.668, 8.398], [7.897, 0.174, 12.961], [3.857, 3.99, 10.623], [8.622, 8.436, 7.61], [0.822, 9.396, 10.084], [7.116, 6.931, 9.11], [3.866, 1.803, 9.283], [6.151, 6.99, 13.956], [9.582, 4.357, 8.854], [0.354, 4.46, 6.623], [3.523, 10.306, 15.09], [4.675, 0.869, 5.138], [4.265, 4.461, 6.307], [10.296, 9.997, 9.013], [3.661, 10.243, 5.743], [5.769, 5.648, 10.806], [8.454, 5.859, 7.029], [1.916, 7.828, 12.531], [5.608, 1.663, 7.475], [7.723, 8.448, 19.241], [6.298, 7.531, 6.726], [10.457, 5.688, 14.44], [6.576, 1.529, 23.926], [7.696, 5.076, 19.763], [5.137, 1.528, 22.4], [9.913, 6.735, 16.267], [10.393, 5.023, 22.396], [6.25, 10.276, 22.113], [9.02, 5.022, 23.864], [3.724, 6.783, 21.92], [10.388, 1.527, 22.397], [4.026, 5.856, 12.791], [5.135, 8.529, 22.406], [3.722, 10.281, 21.917], [7.723, 10.276, 23.498], [8.982, 3.267, 21.912], [1.0, 5.167, 18.723], [7.726, 6.775, 23.498], [7.726, 3.272, 23.496], [1.758, 1.24, 16.609], [2.92, 9.418, 17.968], [3.764, 8.533, 23.878], [1.051, 1.682, 18.448], [9.919, 6.55, 18.276], [8.976, 6.777, 21.913], [3.914, 10.336, 19.696], [3.743, 6.602, 19.739], [1.324, 8.528, 23.925], [10.189, 5.1, 20.334], [2.473, 6.777, 23.502], [9.114, 10.188, 19.741], [6.259, 3.276, 22.105], [7.637, 1.717, 20.036], [3.688, 5.634, 17.853], [3.703, 3.385, 19.768], [1.009, 3.275, 22.105], [6.581, 5.024, 23.926], [6.397, 1.668, 18.53], [5.578, 7.826, 17.526], [2.412, 5.033, 20.152], [2.475, 3.275, 23.499], [4.959, 3.237, 18.111], [4.538, 8.471, 20.236], [1.002, 6.777, 22.112], [0.885, 5.228, 16.654], [1.0, 10.278, 22.111], [8.726, 6.767, 19.86], [2.471, 10.278, 23.502], [9.016, 8.527, 23.868], [5.226, 0.005, 18.194], [4.375, 9.029, 16.437], [3.766, 1.528, 23.874], [3.731, 3.274, 21.916], [8.773, 3.429, 19.784], [6.251, 6.778, 22.114], [1.329, 5.025, 23.925], [10.387, 8.528, 22.398], [5.142, 5.025, 22.401], [10.406, 3.386, 18.538], [0.031, 3.433, 13.272], [2.548, 1.405, 19.691], [8.972, 10.278, 21.911], [0.443, 9.994, 18.51], [7.925, 0.165, 18.011], [6.576, 8.526, 23.928], [9.996, 8.49, 20.377], [10.212, 1.408, 20.149], [1.323, 1.531, 23.926], [7.801, 3.054, 17.793], [2.624, 9.454, 13.456], [4.908, 5.028, 20.291], [3.769, 5.026, 23.87], [9.016, 1.522, 23.871], [0.78, 10.302, 11.414], [10.055, 2.326, 10.684], [0.421, 1.561, 12.202], [9.776, 5.124, 12.656], [9.707, 3.052, 15.894], [8.46, 5.303, 16.363], [3.686, 10.196, 12.03], [7.835, 9.14, 13.522], [5.728, 2.601, 14.208], [1.57, 0.726, 13.798], [6.897, 7.901, 11.547], [9.348, 0.843, 13.154], [2.376, 3.448, 18.114], [3.819, 1.481, 11.679], [7.667, 2.365, 9.7], [3.846, 4.193, 16.811], [7.121, 3.313, 15.273], [5.665, 3.928, 12.806], [6.14, 9.753, 15.938], [0.585, 4.051, 15.246], [7.142, 8.95, 17.339], [4.578, 5.209, 15.335], [8.458, 8.136, 16.365], [5.582, 1.831, 11.24], [5.0, 1.591, 20.216], [2.733, 1.564, 15.163]]}, "structure_after_r2SCAN": {"cell_angstrom": [10.5, 10.5, 29.0], "elements": "Si O O Si Si Si Si O O Si Si O Si O O O O O O Si O O Si O O O O Si O Si O Si O O O O O O Si O O O Si O Si O Si Si O Si O Si Si O O Si O O O O O O O Si O Si O O O O O O O O O Hf Hf Hf O O O Hf O Hf O Hf O Hf Hf Hf O O O Hf O O Hf Hf O O Hf Hf O O O Hf O O Hf O O Hf O O O O O Hf Hf O O Hf O O Hf O O Hf Hf O O O O O O O O O O O Hf O O O O O Nb Nb O O O O Nb O O O O Ti O Ti O O O Ti Nb O O O O Ti", "tags": "00011000001101010111011001100101111101110100111110001101111001001010101012121222221222212211211211212121112211121121212211221222211121121121112211111111111111111111111111", "positions_angstrom": [[0.76, 0.581, 5.765], [4.452, 4.374, 7.931], [8.65, 3.185, 6.654], [4.821, 4.793, 11.69], [8.979, 3.287, 10.01], [4.683, 7.5, 6.465], [5.706, 1.906, 5.858], [0.191, 9.733, 6.472], [2.17, 0.05, 5.113], [8.631, 1.666, 6.065], [6.144, 7.135, 10.344], [4.836, 8.052, 10.092], [9.533, 9.768, 7.615], [2.466, 3.383, 15.09], [4.379, 6.017, 5.852], [0.718, 5.556, 11.446], [1.183, 1.844, 6.691], [2.146, 2.055, 11.415], [8.647, 4.244, 11.298], [6.796, 1.108, 10.306], [5.341, 3.475, 5.593], [5.913, 0.064, 9.317], [8.451, 3.622, 16.176], [3.704, 10.429, 7.368], [3.813, 7.754, 7.821], [2.026, 7.286, 18.799], [2.397, 9.21, 9.512], [9.352, 4.511, 7.258], [2.787, 3.875, 5.954], [4.734, 6.354, 14.164], [4.206, 8.718, 5.474], [7.431, 7.618, 13.012], [1.094, 8.082, 16.404], [4.726, 2.252, 15.595], [8.675, 6.56, 12.926], [7.696, 0.159, 11.245], [7.197, 1.58, 5.315], [0.34, 7.868, 10.375], [3.578, 3.459, 9.059], [6.796, 1.026, 13.578], [8.646, 0.603, 7.308], [4.044, 1.976, 13.275], [1.56, 3.396, 6.902], [2.054, 3.38, 8.447], [3.41, 7.93, 9.36], [3.922, 7.699, 14.672], [1.457, 6.967, 11.146], [1.583, 8.598, 17.854], [2.635, 6.674, 10.049], [7.62, 7.162, 7.613], [9.89, 1.242, 5.072], [4.726, 0.668, 8.398], [7.971, 0.126, 12.862], [3.855, 3.988, 10.593], [8.622, 8.436, 7.61], [0.838, 9.38, 10.058], [7.135, 6.929, 9.102], [3.871, 1.802, 9.264], [6.261, 6.922, 13.889], [9.582, 4.357, 8.854], [0.354, 4.46, 6.623], [3.642, 10.226, 14.905], [4.675, 0.869, 5.138], [4.265, 4.461, 6.307], [10.308, 10.006, 9.001], [3.661, 10.243, 5.743], [5.782, 5.62, 10.715], [8.454, 5.859, 7.029], [1.921, 7.747, 12.467], [5.608, 1.663, 7.475], [7.914, 8.323, 19.002], [6.298, 7.531, 6.726], [10.634, 5.623, 14.265], [6.767, 1.419, 23.724], [7.894, 4.96, 19.543], [5.329, 1.418, 22.198], [10.099, 6.664, 16.083], [10.584, 4.914, 22.194], [6.441, 10.167, 21.911], [9.212, 4.912, 23.662], [3.915, 6.674, 21.718], [10.579, 1.418, 22.195], [4.086, 5.83, 12.72], [5.326, 8.42, 22.204], [3.913, 10.171, 21.716], [7.914, 10.167, 23.296], [9.173, 3.158, 21.71], [1.192, 5.08, 18.535], [7.917, 6.666, 23.296], [7.918, 3.163, 23.294], [1.899, 1.141, 16.455], [3.085, 9.341, 17.8], [3.956, 8.423, 23.676], [1.23, 1.583, 18.29], [10.108, 6.463, 18.074], [9.167, 6.668, 21.711], [4.096, 10.238, 19.512], [3.934, 6.506, 19.554], [1.515, 8.418, 23.723], [10.375, 5.002, 20.129], [2.664, 6.668, 23.3], [9.29, 10.072, 19.54], [6.45, 3.166, 21.903], [7.827, 1.604, 19.835], [3.873, 5.544, 17.68], [3.904, 3.285, 19.587], [1.2, 3.166, 21.903], [6.773, 4.914, 23.724], [6.589, 1.55, 18.335], [5.752, 7.738, 17.286], [2.604, 4.928, 19.956], [2.666, 3.166, 23.297], [5.159, 3.147, 17.941], [4.741, 8.372, 20.03], [1.193, 6.668, 21.91], [1.085, 5.154, 16.464], [1.191, 10.169, 21.91], [8.909, 6.652, 19.661], [2.662, 10.169, 23.3], [9.208, 8.418, 23.666], [5.377, -0.086, 17.985], [4.546, 8.99, 16.274], [3.957, 1.418, 23.672], [3.922, 3.164, 21.714], [8.966, 3.318, 19.585], [6.442, 6.669, 21.912], [1.52, 4.915, 23.723], [10.578, 8.419, 22.196], [5.333, 4.915, 22.199], [10.598, 3.288, 18.336], [0.147, 3.372, 13.121], [2.74, 1.314, 19.507], [9.164, 10.169, 21.709], [0.615, 9.895, 18.329], [8.087, 0.049, 17.814], [6.768, 8.417, 23.726], [10.173, 8.381, 20.17], [10.392, 1.3, 19.952], [1.515, 1.421, 23.724], [7.98, 2.936, 17.583], [2.633, 9.409, 13.342], [5.099, 4.933, 20.09], [3.961, 4.917, 23.668], [9.207, 1.413, 23.669], [0.828, 10.242, 11.408], [10.105, 2.269, 10.598], [0.482, 1.561, 12.143], [9.829, 5.077, 12.557], [9.879, 2.944, 15.699], [8.672, 5.199, 16.177], [3.744, 10.12, 11.948], [7.937, 9.103, 13.435], [5.838, 2.569, 14.079], [1.645, 0.702, 13.709], [6.925, 7.871, 11.51], [9.407, 0.82, 13.061], [2.573, 3.355, 17.927], [3.871, 1.404, 11.59], [7.709, 2.313, 9.617], [4.017, 4.086, 16.674], [7.287, 3.265, 15.071], [5.743, 3.891, 12.682], [6.312, 9.694, 15.752], [0.753, 3.975, 15.086], [7.329, 8.838, 17.111], [4.738, 5.081, 15.177], [8.62, 8.031, 16.092], [5.637, 1.799, 11.159], [5.198, 1.476, 20.018], [2.876, 1.486, 15.026]]}, "run_times": ["melt and quench of 2 cells with the learned potential PET-MAD, 64 runs (170 atoms): 3,146 to 6,176 s each on 4 vCPUs (AMD EPYC, Intel Xeon).", "r²SCAN relaxation, 128 runs (170 atoms): 121 to 944 s each on 16 vCPUs (AMD EPYC, Intel Xeon).", "HSE06 single point, 4 runs (170 atoms): 525 to 1,645 s each on 16 vCPUs (AMD EPYC, Intel Xeon)."]}